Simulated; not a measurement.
{"formula": "KMgInP2", "space_group": "C2/m", "property": "spin–orbit splittings at the band edges", "method": {"name": "r²SCAN with spin–orbit coupling", "program": "dft", "known_error": "In our tests on 11 semiconductors with no atom heavier than tellurium, r²SCAN's split-off energies were typically 5% under the measured ones (in Carrier and Wei, arXiv:cond-mat/0403409), while its gaps are usually too narrow, and its spin splittings have had only one test against measurement (Sakano et al., arXiv:1205.3005)."}, "notes": ["The bands, and so the gap, were made self-consistent with spin–orbit coupling, with no atom moved.", "The crystal has an inversion, which with time reversal keeps every level twofold, so no band's spins are split.", "Coordinates of k are in the reciprocal axes of the conventional cell.", "The remaining notes are on the crystal's structure and ground state.", "The gap in r²SCAN+rVV10 is typically 20 to 30% too narrow, by our tests."], "structure": {"cell": {"a": 13.604, "b": 4.264, "c": 9.459, "beta": 98.44}, "sites": [["K", "4i", 0.1553, 0, 0.1572], ["Mg", "4i", 0.1824, 0, 0.5686], ["In", "4i", 0.45, 0, 0.309], ["P", "4i", 0.1246, 0, 0.8143], ["P", "4i", 0.3707, 0, 0.5667]], "relaxed_in": "r²SCAN+rVV10", "starting_structure": "a calculated one from the Alexandria database"}, "values": {"r²SCAN_gap_without_the_coupling_eV": 1.49, "r²SCAN_gap_with_the_coupling_eV": 1.49, "valence_top_at": "zone-boundary point k = (0, 0, 0.5)", "conduction_bottom_at": "Γ", "valence_spin_splitting_meV": 0, "valence_spin_splitting_coefficient_α_eV_Å": 0, "conduction_spin_splitting_meV": 0, "conduction_spin_splitting_coefficient_α_eV_Å": 0}, "ground_state": {"method": "r²SCAN+rVV10", "program": "dft", "energy_above_hull_meV_per_atom": 37, "magnetic_order": "none"}, "notes_on_the_results": {"notes": ["Without the coupling, neither edge is a threefold level that lies clear of the other bands, so no split-off energy is given."]}, "run_times": {"this_property": ["r²SCAN single point, 2 runs (10 atoms): 9 s (48 k-points) and 19 s (144 k-points) on 4 vCPUs (Intel Xeon).", "r²SCAN single point with band energies (10 atoms, 48 k-points, bands at 86 k-points): 11 s on 16 vCPUs (Intel Xeon).", "r²SCAN single point with band energies (10 atoms, 48 k-points, bands at 31 k-points): 14 s on 4 vCPUs (Intel Xeon).", "r²SCAN+SOC single point with band energies (10 atoms, 48 k-points, with a search for the band edges over many further k-points): 6 s on 16 vCPUs (AMD EPYC).", "Together these used 7.3 vCPU-minutes."]}}